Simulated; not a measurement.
{"formula": "V4MoRu", "space_group": "P4/mmm", "property": "Bader charges", "method": {"name": "r²SCAN, with Bader's analysis of the density", "program": "our DFT code", "known_error": "In our tests on over 100 crystals, our DFT code's and VASP's mean charges of an element differed by 0.01 e in the median, and by about 0.3 e at most, in perchlorates, where our DFT code's match a calculation with all the electrons."}, "notes": ["Sites are numbered by element in the order of the structure's list, and are given only where an element's atoms differ by 0.05 e or more.", "A Bader charge is not an oxidation state: in a salt it's usually smaller, and in an alloy it also counts how the atoms share the space.", "Our own script averages the atoms' charges, and gives any maximum of the density on a bond between two like atoms of a non-metal or metalloid to those atoms.", "Electrons between the atoms, as in an electride, count as an atom's unless the density has a maximum there."], "structure": {"cell": {"a": 2.993, "c": 9.073}, "sites": [["V", "2g", 0, 0, 0.3344], ["V", "2h", 0.5, 0.5, 0.1694], ["Mo", "1a", 0, 0, 0], ["Ru", "1d", 0.5, 0.5, 0.5]], "relaxed_in": "r²SCAN", "starting_structure": "a calculated one from the Open Quantum Materials Database"}, "values": {"mean_charges_e": {"V": 0.51, "Mo": -0.72, "Ru": -1.31}, "charges_of_unlike_sites_e": {"V1": 0.59, "V2": 0.43}, "mean_basin_volumes_Å3": {"V": 11.3, "Mo": 17.5, "Ru": 18.4}}, "ground_state": {"method": "r²SCAN", "program": "our DFT code", "energy_above_hull_meV_per_atom": 10, "magnetic_order": "none"}, "run_times": {"this_property": ["Our DFT code, r²SCAN single point with Bader charges (6 atoms, 1,152 k-points): 19 s on 4 vCPUs (AMD EPYC)."]}}